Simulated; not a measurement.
{"material": "amorphous Ta₆₄La₃₆ oxide", "nominal_atomic_percent": {"La": 11.46, "O": 68.15, "Ta": 20.38}, "how_its_cells_were_made": "The learned potential PET-MAD-S 1.6 cooled 6 melts of about 100 atoms (starting temperature 4000 to 4400 K) at 88 to 97 K/ps, with its pressure corrected to DFT's, to 45% of their starting temperature, and then to 300 K in a few ps. VASP, in r²SCAN+rVV10 without spin, then relaxed each glass's atoms and volume at 0 K. Springs kept the hot anions from pairing. So fast a quench leaves more disorder than a real glass has, and the composition may really crystallise or unmix.", "cell": "Number 2 of 6. One cell's values scatter about the glass's.", "atoms_in_the_cell": {"La": 11, "O": 69, "Ta": 21}, "structure": {"method": "A learned potential's quench, last relaxed in r²SCAN+rVV10 by our DFT code.", "cubic_cell_side_angstrom": 11.511, "positions_angstrom": {"La": [[3.9, 3.4, 2.62], [3.65, 5.91, 6.74], [9.42, 3.84, 9.53], [0.15, 9.35, 8.22], [9.44, 7.83, 2.49], [3.81, 8.16, 9.81], [8.95, 1.16, 6.83], [3.23, 3.0, 10.25], [2.59, 10.0, 4.88], [5.28, 11.08, 1.69], [0.59, 4.58, 1.32]], "O": [[8.31, 3.9, 7.35], [9.71, 10.32, 2.83], [5.7, 9.73, 8.97], [8.5, 2.72, 4.67], [0.11, 9.29, 4.78], [9.47, 11.37, 0.09], [3.12, 5.28, 9.25], [1.46, 0.08, 3.32], [3.75, 1.48, 1.05], [7.7, 5.25, 4.75], [5.81, 4.61, 1.86], [5.48, 4.53, 6.89], [4.85, 7.08, 2.27], [0.53, 5.7, 10.8], [1.11, 3.54, 9.25], [1.72, 4.6, 6.9], [5.14, 8.97, 0.22], [2.37, 1.76, 7.96], [10.48, 2.41, 10.95], [1.7, 2.38, 2.55], [1.46, 1.48, 11.23], [8.86, 6.08, 9.04], [10.06, 5.22, 5.55], [7.79, 6.95, 6.94], [6.89, 9.22, 2.47], [6.03, 3.61, 4.19], [7.72, 1.18, 2.35], [10.9, 1.29, 1.97], [0.65, 10.83, 0.58], [2.33, 8.53, 2.79], [8.65, 8.8, 4.59], [9.81, 10.48, 6.73], [5.12, 7.33, 7.97], [7.41, 6.52, 2.33], [10.59, 8.24, 10.12], [10.49, 7.74, 6.95], [9.11, 5.8, 0.12], [2.61, 10.06, 9.18], [3.03, 7.6, 5.13], [4.09, 10.88, 6.6], [1.21, 2.12, 5.52], [8.44, 4.04, 2.25], [7.38, 11.31, 4.6], [11.44, 8.19, 1.51], [6.61, 1.94, 6.1], [7.59, 0.76, 8.65], [10.7, 2.49, 7.58], [6.12, 7.41, 4.55], [11.01, 5.28, 8.15], [2.76, 4.04, 0.63], [4.89, 9.94, 4.0], [11.18, 0.04, 9.23], [2.09, 5.62, 2.83], [1.5, 10.84, 6.87], [5.16, 1.3, 3.4], [6.39, 0.09, 11.25], [4.32, 5.43, 4.23], [7.95, 8.52, 9.21], [1.7, 7.34, 8.4], [7.48, 3.61, 10.96], [10.43, 0.56, 4.64], [6.44, 6.38, 11.38], [2.18, 8.08, 11.4], [10.36, 5.71, 2.86], [11.01, 3.29, 3.63], [6.65, 9.5, 6.39], [2.98, 10.57, 1.43], [4.47, 0.86, 9.17], [8.17, 8.33, 0.43]], "Ta": [[3.0, 11.4, 7.92], [1.21, 5.62, 9.1], [0.99, 2.94, 7.39], [7.5, 4.85, 0.77], [3.24, 6.94, 3.36], [9.01, 7.45, 10.39], [10.03, 10.09, 4.92], [9.5, 4.39, 3.89], [6.73, 8.27, 7.77], [1.45, 9.11, 1.16], [6.33, 7.85, 1.07], [6.18, 5.61, 3.59], [6.86, 1.56, 4.12], [0.39, 1.6, 3.95], [6.94, 3.84, 6.08], [9.33, 0.32, 1.87], [11.15, 0.69, 10.9], [6.12, 11.5, 9.47], [9.61, 6.2, 7.11], [6.56, 9.25, 4.46], [2.05, 0.74, 1.41]]}}, "density": {"method": "The volume that VASP's r²SCAN+rVV10 gave after the learned potential's quench.", "known_error": "It was 4% from the measured density (root mean square) in 45 oxide glasses and dense films.", "g_per_cm3": 7.0}, "thermal_conductivity": {"method": "Calculated by the harmonic theory of Allen and Feldman, in r²SCAN+rVV10 without spin, by our plane-wave PAW DFT code. That relaxed the cell's atoms again at its volume, to 0.003 eV/Å, and found its force constants by perturbation theory, at 500 eV and Γ. They were interpolated to 4×4×4 wavevectors, with the long-ranged forces of the Born charges. A mode's diffusivity sums its couplings to the others by the heat flux, and we gave that sum's delta function a Gaussian's standard deviation of 0.97 meV, which is four spacings of the lower half of the modes. The modes have Bose–Einstein statistics, and the structure is frozen at every temperature. Anharmonicity, the long free paths of sound waves, any electrons' heat and a film's interfaces are left out.", "known_error": "It usually reads low, and it failed its check on films. For about 55 bulk oxide glasses at room temperature, it gave a median 0.8 of the measured value, and 0.65 to 1.1 for eight in ten. About a quarter of those were measured as diffusivities, which we multiplied by our own heat capacities. For 19 oxide and nitride films the median was 0.8 too, but that range was 0.5 to 1.6, and it predicted the changes between one laboratory's films no better than assuming none. In–Zn and In–Ga–Zn oxides read 0.45 to 0.75, and no oxide of Hf or Zr could be checked. Other temperatures are nearly unchecked, and the cold values can be much lower still, as Si₃N₄'s was at 100 K.", "at_300_k_w_per_m_k": 0.576, "along_x_y_and_z_at_300_k_w_per_m_k": [0.547, 0.621, 0.561], "by_temperature_w_per_m_k": {"100 K": 0.328, "150 K": 0.422, "200 K": 0.49, "250 K": 0.539, "300 K": 0.576, "400 K": 0.625, "500 K": 0.653, "600 K": 0.67}}, "dielectric_response": {"method": "Perturbation theory in r²SCAN+rVV10 by our DFT code, on a shifted 2×2×2 mesh, with the ions' part from the harmonic modes at Γ. One soft mode can dominate that part in a cell.", "known_error": "These weren't themselves checked against measurements. In 356 oxide cells both constants were a median 2% above those of a method in VASP, whose static constant erred by about 25% against measured oxides. That one was 1.6 to 1.8 times too high for five of nine films with much La or Zr, and only 0.4 to 0.6 of the four highest measured constants, those of Nb₂O₅, SrTa₂O₆, LaLuO₃ and a bismuth borate.", "electronic_dielectric_constant": 3.95, "static_dielectric_constant": 17.9, "mean_born_charges_e": {"La": 4.43, "O": -2.35, "Ta": 5.41}}, "run_times": ["r²SCAN+rVV10 relaxation, perturbation theory with a field and Allen–Feldman sums in our DFT code (101 atoms): 738 s on 16 vCPUs (AMD EPYC)."]}